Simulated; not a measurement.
{"formula": "GaAlO3", "space_group": "C2/m", "property": "point defect", "of": {"defect": "Si on Al's site"}, "method": {"name": "r²SCAN supercell at one k-point, searched from several starting structures in PBEsol, corrected for its size, and set against HSE06's band edges, with the energies of the states that are stable or nearly so from a larger supercell of 190 atoms", "program": "VASP 6.6.1, with our DFT code for the band edges and the permittivity, and pydefect 0.10.1 for the correction", "known_error": "Twenty donors' levels were 0.15 eV from measured ones on average, but the seven deeper than 0.1 eV were 0.4 off and the worst 1.4; formation energies were 0.5 eV off for Schottky and Frenkel pairs, nearly all in halides, and a like calculation of neutral oxygen vacancies was 0.8 eV off; those tests had no larger supercell."}, "notes": ["Charges from +1 to −1 were calculated, in a supercell of 100 atoms whose images lie 10.3 Å apart. There, at one mean-value k-point, away from Γ, VASP relaxed 17 defect structures with PBEsol, and then, with r²SCAN, the best at each charge that the defect held. A relaxation stops, often at its first step in the second functional, once it is predicted to gain under 4 meV more in the first or 8 meV in the second, and that gain is counted. One that runs out of steps may have up to 50 meV left. The size correction (after Kumagai and Oba) uses a static permittivity of 8.4 to 11.1 by axis.", "The remaining notes are on the crystal's structure and ground state.", "The gap in r²SCAN is typically 20 to 30% too narrow, by our tests."], "caution": "Some of these results are doubtful; see the notes after them.", "structure": {"cell": {"a": 12.003, "b": 2.954, "c": 5.724, "beta": 104.26}, "sites": [["Ga", "4i", 0.0915, 0, 0.2969], ["Al", "4i", 0.3399, 0, 0.1816], ["O", "4i", 0.1651, 0, 0.6174], ["O", "4i", 0.1751, 0, 0.0611], ["O", "4i", 0.4988, 0, 0.2409]], "relaxed_in": "r²SCAN", "starting_structure": "an ordered model of a disordered alloy, made by putting other elements into a structure from the Materials Project or the Crystallography Open Database and relaxing it with the learned potential PET-OMat"}, "values": {"host_band_gap_eV": 5.14, "stable_charges": [1, 0], "further_charges_may_be_stable": true, "transition_levels": [{"charges": "+1/0", "above_valence_band_eV": null, "below_conduction_band_eV": null}], "formation_energy_with_fermi_level_at_valence_band_top_eV": {"+1": -2.19, "0": null}, "formation_energy_with_fermi_level_in_mid_gap_eV": 0.38, "growth_for_these_energies": {"favours_the_defect": "most", "chemical_potentials_from_elements_at_0_K_eV": {"Si": -2.4, "Al": -3.23}, "in_equilibrium_with": ["solid Al₂O₃ from the Materials Project", "solid Ga₂O₃ from the Materials Project", "solid GaO from our own calculations", "solid Al₂SiO₅ from the Materials Project"]}}, "ground_state": {"method": "r²SCAN", "program": "our DFT code", "energy_above_hull_meV_per_atom": 2, "magnetic_order": "none"}, "notes_on_the_results": {"notes": ["Aligned by the mean electrostatic potential, HSE06's valence-band top lies 0.88 eV below r²SCAN's, and its conduction-band bottom 0.28 eV above r²SCAN's, whose gap is 3.97 eV with the supercell's settings. Unless it is said below, a deep level stays put while those edges move, so its depth changes by that edge's shift.", "With r²SCAN, VASP also relaxed the states that are stable or nearly so in a larger supercell, of 190 atoms whose images lie 13.1 Å apart, and corrected them likewise. That changed their energies by −0.03 eV at +1 and +0.07 eV at −1. The results include those changes, while the structures and any other state's energy are the first cell's. Counting from the valence-band top, the first cell alone gave (+1/0) not settled.", "The level (+1/0) isn't settled: at a charge of 0, the search for a trapped electron found only one that has at most a quarter of its orbital on any one atom, and whose depth this method can't give. Such a carrier can still be a small polaron that one atom shares with its neighbours. By r²SCAN or r²SCAN+rVV10, with the self-interaction taken out, most that we examined had over two thirds of their orbital on seven atoms. It isn't known whether the defect can turn negative.", "At a charge of +1, it has 6 O at 1.77 to 1.90 Å, where Al had 6 O at 1.85 to 2.01 Å.", "These energies put the crystal 2 meV per atom above its competing phases of other formulas, which is within the functional's error, so it is taken as level with them, which narrows the chemical potentials' range or fixes them.", "At a charge of −1 the extra electrons spread widely from each of the search's usual starting structures that settled in PBEsol, whose conduction band lies too low. So four distorted starting structures were relaxed again at a k-point where that band lies 0.82 eV higher. The lowest structure that kept those electrons localised was relaxed in r²SCAN at the usual k-point, and kept them there too.", "These further numbers aren't settled. At a charge of 0 the search for a trapped electron found one that is bound by 0.39 eV, but only 22% of it lies on its leading atom. The distortion that traps the electron costs 1.85 eV, so that its light would peak at 2.90 eV.", "These numbers aren't settled, and are only for information. With the Fermi level at the valence-band top, the formation energy came out at 2.90 eV or less at a charge of 0. A bound isn't a run's energy, but that of the next charge with a weakly bound carrier added.", "With the Fermi level at the valence-band top, the formation energy is 8.32 eV at a charge of −1. By these runs that charge is never stable, and in a larger cell the defect may not keep it.", "O₂ is taken as no richer than at 1000 K and 1 bar, and all else is at 0 K. With the Fermi level less than 2.19 eV above the valence-band top its energy is below zero, so it would form until it had pushed the Fermi level back.", "Only the nearest neighbours are listed, so longer bonds may be left out. HSE06 often makes so wide a gap too narrow, by a few tenths of an eV or, in the widest, by over 2 eV, so levels may lie further from one edge or both than is given, and one just inside the true gap may be missed. The edges' error also passes into the formation energies of charged states, and of those with a shallow or localised carrier."]}, "run_times": {"this_property": ["Our DFT code, r²SCAN single point (10 atoms, 96 k-points): 6 s on 4 vCPUs (AMD EPYC).", "Our DFT code, HSE06 single point with band energies (10 atoms, 80 k-points, bands at 3 k-points): 32 s on 16 vCPUs (AMD EPYC).", "Our DFT code, r²SCAN single point with band energies (10 atoms, 200 k-points, bands at 4 k-points): 9 s on 4 vCPUs (AMD EPYC).", "Our DFT code, r²SCAN DFPT Γ-point phonons, permittivity and Born charges with their ground state (10 atoms, 96 k-points, further k-points of its own for the field's response): 14 s on 16 vCPUs (AMD EPYC).", "pydefect, finite-size charge corrections, 25 runs: 2 to 3 s each on 4 vCPUs, summing to 62 s.", "Its runs, timed or not, include those on the perfect crystal, and any on an element, but not those behind its hull of competing phases."]}}